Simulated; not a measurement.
{"formula": "TlI", "space_group": "Pm-3m", "property": "the optical frequencies, with the atoms that move in each", "method": {"name": "lattice dynamics at Γ, starting from the crystal as relaxed in PBE+D3", "program": "our DFT code", "run_in": "PBE+D3", "as_run": ["Our DFT code calculated the vibrations at Γ by perturbation theory in PBE+D3, for the relaxed crystal."], "in_general": "The harmonic frequencies at the zone centre of the primitive cell are calculated in the ground state's own method and magnetic order, for a metal or an insulator. They leave out the longitudinal shift, anharmonicity and the rest of the zone, so they can't show that a crystal is stable. Against 15 or more crystals' measurements, r²SCAN's and HSE06's highest frequency was typically 2 or 3% off, more if soft. Our DFT code gives the force constants, or VASP the forces on displaced atoms, from which our own scripts take them. The scripts impose the crystal's symmetry and the acoustic sum rule, and find the modes."}, "notes": ["Our DFT code calculated the vibrations at Γ by perturbation theory in PBE+D3, for the relaxed crystal."], "structure": {"cell": {"a": 4.192}, "sites": [["Tl", "1a", 0, 0, 0], ["I", "1b", 0.5, 0.5, 0.5]], "relaxed_in": "PBE+D3", "starting_structure": "a calculated one from the Materials Project"}, "values": {"lowest_optical_vibration_at_Γ_in_cm⁻¹": 33, "highest_vibration_at_Γ_without_the_longitudinal_shift_in_cm⁻¹": 33}, "notes_on_the_results": {"notes": ["Optical vibrations at Γ in cm⁻¹: 33 (×3). Its kinetic energy is 62% I and 38% Tl. In a polar crystal these are the transverse frequencies.", "Each element's frequency in cm⁻¹, if one of its atoms moved in every primitive cell, all in step, with the other atoms held, as a root mean square over sites and directions: Tl 20 and I 26. The root mean square of all the frequencies at Γ, with the three acoustic ones as zero, is 23 cm⁻¹."]}, "run_times": {"this_calculation": ["Our DFT code, PBE+D3 DFPT Γ-point phonons with their ground state (2 atoms, 256 k-points): 6 s on 4 vCPUs (AMD EPYC)."]}}